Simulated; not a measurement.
{"material": "amorphous La₆₆Al₃₄ oxynitride with 16% N", "nominal_atomic_percent": {"Al": 14.23, "La": 27.63, "N": 9.3, "O": 48.84}, "how_its_cells_were_made": "The learned potential PET-MAD-S 1.6 cooled 6 melts of about 98 atoms (starting temperature 3600 to 4100 K) at 79 to 91 K/ps, with its pressure corrected to DFT's, to 45% of their starting temperature, and then to 300 K in a few ps. VASP, in r²SCAN+rVV10 without spin, then relaxed each glass's atoms and volume at 0 K. Springs kept the hot anions from pairing. So fast a quench leaves more disorder than a real glass has, and the composition may really crystallise or unmix.", "cell": "Number 4 of 6. One cell's values scatter about the glass's.", "atoms_in_the_cell": {"Al": 14, "La": 27, "N": 9, "O": 48}, "structure": {"method": "A learned potential's quench, last relaxed in r²SCAN+rVV10 by our DFT code.", "cubic_cell_side_angstrom": 11.594, "positions_angstrom": {"Al": [[9.69, 6.26, 7.07], [11.39, 2.91, 8.91], [5.0, 1.8, 6.24], [6.56, 10.44, 1.93], [11.22, 0.13, 9.5], [2.27, 0.75, 6.02], [8.44, 4.28, 9.14], [1.17, 7.13, 0.07], [11.15, 1.8, 0.21], [7.95, 4.9, 2.81], [6.07, 1.86, 9.04], [10.82, 1.07, 6.36], [10.67, 8.51, 9.74], [2.38, 1.21, 1.73]], "La": [[0.49, 10.33, 4.11], [3.0, 7.34, 5.45], [5.27, 5.14, 7.33], [2.18, 4.91, 1.92], [10.83, 2.43, 3.37], [5.05, 3.74, 3.39], [5.85, 4.25, 11.4], [6.93, 7.68, 4.73], [1.37, 10.21, 0.5], [8.04, 1.62, 1.32], [10.86, 6.34, 4.03], [8.34, 10.78, 10.02], [2.71, 1.88, 9.58], [3.67, 7.44, 9.99], [1.73, 3.8, 5.65], [7.39, 7.2, 9.74], [10.0, 5.04, 0.2], [4.83, 7.71, 1.77], [9.3, 8.6, 1.46], [0.99, 5.91, 8.42], [1.82, 9.94, 8.15], [7.83, 0.37, 4.89], [5.63, 9.9, 7.42], [4.27, 10.84, 3.91], [4.93, 11.04, 11.03], [8.22, 3.94, 5.78], [9.38, 9.22, 6.82]], "N": [[8.14, 5.4, 7.69], [0.71, 1.46, 5.41], [9.18, 8.52, 10.8], [9.19, 7.25, 5.56], [0.74, 8.39, 10.42], [7.24, 11.04, 0.38], [7.94, 5.13, 10.7], [6.91, 3.65, 1.92], [10.05, 2.94, 1.06]], "O": [[6.78, 5.37, 4.14], [0.62, 4.39, 3.66], [2.31, 7.76, 7.8], [9.19, 0.78, 3.09], [2.46, 10.58, 5.63], [2.64, 0.62, 7.73], [3.89, 9.72, 9.25], [3.49, 1.92, 5.34], [6.38, 0.2, 3.07], [5.11, 2.06, 10.52], [7.17, 8.92, 2.58], [3.01, 5.31, 6.93], [0.49, 2.41, 10.45], [10.92, 1.3, 8.18], [1.81, 5.74, 10.74], [0.84, 8.08, 4.66], [9.45, 2.02, 5.8], [4.92, 2.51, 7.85], [4.45, 5.37, 1.36], [4.51, 8.53, 4.06], [10.66, 10.15, 8.85], [3.07, 2.73, 2.22], [0.18, 6.44, 1.36], [3.02, 0.57, 0.22], [6.29, 0.1, 8.99], [10.28, 0.47, 10.95], [9.31, 4.26, 3.79], [2.66, 7.91, 0.77], [5.16, 5.7, 9.46], [7.56, 9.21, 8.4], [5.34, 7.42, 6.65], [7.42, 9.79, 5.68], [4.82, 10.11, 1.63], [5.49, 0.15, 5.98], [11.31, 9.67, 2.02], [0.63, 1.24, 1.47], [1.27, 11.4, 9.94], [6.19, 2.79, 5.4], [2.32, 11.33, 2.77], [7.54, 2.77, 9.0], [10.36, 11.03, 5.81], [8.82, 6.3, 2.13], [3.27, 5.33, 4.04], [11.14, 5.35, 6.45], [5.57, 8.06, 11.14], [10.41, 7.37, 8.33], [1.24, 3.48, 8.12], [10.23, 4.13, 9.28]]}}, "density": {"method": "The volume that VASP's r²SCAN+rVV10 gave after the learned potential's quench.", "known_error": "It was 4% from the measured density (root mean square) in 45 oxide glasses and dense films.", "g_per_cm3": 5.35}, "thermal_conductivity": {"method": "Calculated by the harmonic theory of Allen and Feldman, in r²SCAN+rVV10 without spin, by our plane-wave PAW DFT code. That relaxed the cell's atoms again at its volume, to 0.003 eV/Å, and found its force constants by perturbation theory, at 500 eV and Γ. They were interpolated to 4×4×4 wavevectors, with the long-ranged forces of the Born charges. A mode's diffusivity sums its couplings to the others by the heat flux, and we gave that sum's delta function a Gaussian's standard deviation of 0.98 meV, which is four spacings of the lower half of the modes. The modes have Bose–Einstein statistics, and the structure is frozen at every temperature. Anharmonicity, the long free paths of sound waves, any electrons' heat and a film's interfaces are left out.", "known_error": "It usually reads low, and it failed its check on films. For about 55 bulk oxide glasses at room temperature, it gave a median 0.8 of the measured value, and 0.65 to 1.1 for eight in ten. About a quarter of those were measured as diffusivities, which we multiplied by our own heat capacities. For 19 oxide and nitride films the median was 0.8 too, but that range was 0.5 to 1.6, and it predicted the changes between one laboratory's films no better than assuming none. In–Zn and In–Ga–Zn oxides read 0.45 to 0.75, and no oxide of Hf or Zr could be checked. Other temperatures are nearly unchecked, and the cold values can be much lower still, as Si₃N₄'s was at 100 K.", "at_300_k_w_per_m_k": 0.691, "along_x_y_and_z_at_300_k_w_per_m_k": [0.683, 0.661, 0.728], "by_temperature_w_per_m_k": {"100 K": 0.384, "150 K": 0.509, "200 K": 0.594, "250 K": 0.651, "300 K": 0.691, "400 K": 0.739, "500 K": 0.765, "600 K": 0.78}}, "dielectric_response": {"method": "Perturbation theory in r²SCAN+rVV10 by our DFT code, on a shifted 2×2×2 mesh, with the ions' part from the harmonic modes at Γ. One soft mode can dominate that part in a cell.", "known_error": "These weren't themselves checked against measurements. In 356 oxide cells both constants were a median 2% above those of a method in VASP, whose static constant erred by about 25% against measured oxides. That one was 1.6 to 1.8 times too high for five of nine films with much La or Zr, and only 0.4 to 0.6 of the four highest measured constants, those of Nb₂O₅, SrTa₂O₆, LaLuO₃ and a bismuth borate.", "electronic_dielectric_constant": 4.14, "static_dielectric_constant": 19.9, "mean_born_charges_e": {"Al": 2.54, "La": 3.96, "N": -2.92, "O": -2.42}}, "run_times": ["r²SCAN+rVV10 relaxation, perturbation theory with a field and Allen–Feldman sums in our DFT code (98 atoms): 620 s on 16 vCPUs (AMD EPYC)."]}